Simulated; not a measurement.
{"step": "CF2C(O)CHC(CF2)O* → CF2C(O)CHC(CF)O* + F*", "face": "Cu(111)", "about": "Part of a network of reactions for the thermal atomic layer deposition of Cu on itself. The slab was cut from the crystal at rev-vdW-DF2's lattice (a = 3.608 Å), and is 6.2 Å thick, with its lowest 50% of atoms held. In rev-vdW-DF2's tests of this slab with Cl, CO and an adatom, a finer k-mesh than the energies' moved an energy of adsorption by up to 0.02 eV (1.4%), a wider cell (where the site was the same) by 0.03 eV (2.2%), and more held layers by 0.04 eV (3.0%), where the percentages are of those energies' mean size.", "method": "Plane-wave PAW DFT in our DFT code. rev-vdW-DF2 made the structures and vibrations, from starts that learned potentials proposed, and r²SCAN+rVV10, optB88-vdW and RPBE are single points on those structures. optB88-vdW is close kin to rev-vdW-DF2, so their agreement shows little, and RPBE has no dispersion, so it binds large fragments too weakly. A star marks what is adsorbed. Each fragment is alone in its cell on a clean face, where a film that grows is crowded and rough. Energies are electronic, with no zero-point energy unless they say so. The slab is Cu100, with its lowest 50 atoms held, in a cell of 1.41 nm² by 22.5 Å, with a dipole correction. Its k-mesh is 2×2 shifted for structures and 3×3 shifted for energies, which are extrapolated from a Gaussian smearing of 0.2 eV. Each energy had a search for lower electronic states. rev-vdW-DF2's also tested for a magnet, and the other methods have spin only where it found one. Wavenumbers are with the slab held still, so by the reduced mass the stretch of a bond to one of its atoms is too low, by up to about half where that atom is much the lighter. Reactants and products are each at their lowest found, and apart, from runs that aren't among those timed here. Atoms count as bonded within 1.22 times the sum of their covalent radii plus 0.1 Å, and hollows of different stacking aren't told apart.", "search": "The learned potential PET-MAD began 18 scans and 40 guesses with the bonds half made, and refined the lowest, which it also tried at 24 other places. Another learned potential climbed from 32 copies of the lowest tops. DFT tried 2 of the lowest paths, and a lower one may exist. Moves between sites and conformers are taken to be faster than the step. One calculator jumped between all these structures, which is the likely cause of any warning on its trajectory's energy.", "known_errors": ["Against 15 barriers of small molecules on Ru, Rh, Ir and NiAl, derived from measurements (three are those of functionals that match molecular beams, one of them RPBE), the mean absolute error was 0.41 eV (46% of the mean size) in rev-vdW-DF2, 0.50 (55%) in r²SCAN+rVV10, 0.35 (39%) in optB88-vdW and 0.16 (18%) in RPBE. On average rev-vdW-DF2 put the 7 from the gas 0.56 eV (77%) too low, the 5 splittings on the surface 0.29 eV (31%) too low and the 3 recombinations 0.28 eV (22%) too high. In rev-vdW-DF2, 29 differences between them of over 0.2 eV (0.87 on average) were 58% off, and 86% had the right sign. So rev-vdW-DF2 missed our pass mark (0.2 eV and 25%, with differences under 50% off and 85% right in sign). RPBE met it. Trends between faces are barely tested. No measured case had a halogen, a precursor or a large ligand, or was on Mo or a silicide.", "A random 162 steps were searched again on PET-MAD alone, about three times as hard and from another seed. In rev-vdW-DF2 its top was over 0.1 eV lower (about 14% of a typical barrier) in 24, and that much higher in 11. Only 10 of the lower ones were converged saddles that lead to the products, and those were at most 0.5 eV lower.", "As a test of the program alone, VASP made r²SCAN+rVV10 single points on the same structures for 1099 steps of smaller fragments without spin. Its barriers differed from our DFT code's by a mean 0.004 eV (0.6% of their mean size), and by at most 0.03."], "outcome": "The top is a saddle that was converged on DFT's forces, with a negative curvature along its mode. DFT relaxations from its two sides gave the structures before and after it. Those could stop at 0.05 eV/Å, so either may be a shelf and no true minimum.", "top_above_the_reactants_eV": {"rev-vdW-DF2": 0.98, "r²SCAN+rVV10": 0.93, "optB88-vdW": 0.94, "RPBE": 1.06, "range": "0.13 eV, 13% of their mean size (0.05 eV without RPBE)"}, "reaction_energy_eV": {"rev-vdW-DF2": 0.34, "r²SCAN+rVV10": 0.24, "optB88-vdW": 0.33, "RPBE": 0.31, "range": "0.10 eV, 33% of their mean size (0.10 eV without RPBE)", "signs": "agree"}, "rates": {"about": "By transition-state theory, at kT/h over the highest in free energy of the top and the two sides, with no tunnelling, diffusion or count of equivalent paths. Where two fragments meet, a constant is per site, and is to be multiplied by both coverages. The adsorbate's atoms vibrate harmonically on a rigid slab, with imaginary modes and those under 50 cm⁻¹ raised to that, which understates the entropy of what is loosely bound.", "°C": [200, 300, 400], "forward": {"rev-vdW-DF2_zero_point_change_to_the_top_eV": -0.07, "rev-vdW-DF2_prefactor_over_the_top_at_300_°C_per_s": "1.6e+13", "log10_rate_constant_per_s": {"rev-vdW-DF2": [3.4, 5.2, 6.4], "r²SCAN+rVV10": [4.0, 5.7, 6.9], "optB88-vdW": [3.9, 5.6, 6.8], "RPBE": [2.6, 4.5, 5.9], "range": [1.4, 1.2, 1.0], "range_without_RPBE": [0.6, 0.5, 0.5]}}, "backward": {"rev-vdW-DF2_zero_point_change_to_the_top_eV": 0.0, "rev-vdW-DF2_prefactor_over_the_top_at_300_°C_per_s": "4.2e+12", "log10_rate_constant_per_s": {"rev-vdW-DF2": [5.8, 7.0, 7.9], "r²SCAN+rVV10": [5.3, 6.6, 7.5], "optB88-vdW": [6.2, 7.4, 8.2], "RPBE": [4.7, 6.1, 7.1], "range": [1.5, 1.3, 1.1], "range_without_RPBE": [0.9, 0.8, 0.7]}}}, "in_rev-vdW-DF2": {"apart": {"CF2C(O)CHC(CF2)O*": "O to 1 Cu (×2); C to 1 Cu (×3)", "F*": "F to 3 Cu", "CF2C(O)CHC(CF)O*": "C to 2 Cu; C to 1 Cu (×2); O to 1 Cu"}, "along_the_path": {"before": {"eV_against_the_top_on_the_structures_mesh": -1.0, "parting_C10–F11_Å": 1.38, "bonded": "O to 1 Cu (×2); C to 1 Cu (×3)"}, "top": {"eV_against_the_top_on_the_structures_mesh": 0.0, "parting_C10–F11_Å": 2.38, "bonded": "O to 1 Cu (×2); C to 1 Cu (×3); F to 2 Cu"}, "after": {"eV_against_the_top_on_the_structures_mesh": -0.51, "parting_C10–F11_Å": 3.33, "bonded": "O to 2 Cu (×2); C to 1 Cu (×3); C to 2 Cu; F to 3 Cu"}}, "at_the_top": {"bonds_to_the_slab_Å": {"O1–Cu(s)": [2.07], "C3–Cu(s)": [2.24], "O6–Cu(s)": [2.02], "C7–Cu(s)": [2.05], "C10–Cu(s)": [1.9], "F11–Cu(s)": [2.0, 2.18]}, "own_bonds_Å": {"O1–C2": 1.29, "C2–C3": 1.41, "C3–C5": 1.45, "C5–O6": 1.28, "C5–C7": 1.49, "C7–F8": 1.37, "C7–F9": 1.38, "C2–C10": 1.49, "C10–F12": 1.31}, "bader_charge_e": -1.67, "bader_charges_e": {"O1": -1.03, "C2": 0.72, "C3": -0.12, "C5": 0.81, "O6": -1.1, "C7": 0.95, "F8": -0.64, "F9": -0.64, "C10": 0.58, "F11": -0.68, "F12": -0.62}, "work_function_eV": {"clean": 5.04, "with_it": 5.36}, "d_band_centre_of_the_bonded_atoms_when_clean_eV": -2.45, "largest_move_of_a_slab_atom_Å": 0.15, "wavenumbers_cm-1": "111i 52 54 76 109 148 159 165 187 196 212 222 240 263 299 315 328 437 455 483 513 591 669 714 802 849 923 1023 1032 1093 1168 1223 1363 1393 1448 3092", "structure_Å": "O1 0.00 0.00 2.08; C2 0.99 0.82 2.19; C3 0.97 2.23 2.28; H4 1.90 2.73 2.57; C5 -0.26 2.98 2.22; O6 -1.41 2.46 2.04; C7 -0.16 4.47 2.14; F8 -1.22 5.10 2.72; F9 0.98 4.98 2.72; C10 2.18 -0.02 1.88; F11 4.17 1.26 1.66; F12 2.69 -0.68 2.89; Cu(s) -0.30 -0.10 0.04; Cu(s) 1.12 2.23 0.05; Cu(s) -1.59 2.15 0.05; Cu(s) -0.17 4.51 0.09; Cu(s) 2.38 -0.17 0.00; Cu(s) 4.92 -0.04 0.08; Cu(s) 3.65 2.25 0.00"}}, "notes": ["Whatever has over nine atoms other than H is in a wider cell than the rest. Each energy is taken against its own cell's clean slab."], "run_times": ["a search for a fragment's poses with the learned potential PET-MAD (112 atoms): 1,494 s on 16 vCPUs (Intel Xeon).", "a search for a step's saddles with the learned potential PET-MAD (112 atoms): 2,096 s on 16 vCPUs (Intel Xeon).", "rev-vdW-DF2 search for a saddle and its ends in our DFT code, with the learned potential PET-MAD choosing the steps (112 atoms): 1,352 s on 16 vCPUs (AMD EPYC).", "rev-vdW-DF2 relaxation of a slab in our DFT code (100 atoms): 52 s on 16 vCPUs (AMD EPYC).", "rev-vdW-DF2 single point on a slab in our DFT code, with a search for lower electronic states, 3 runs (100 to 112 atoms): 53 to 1,907 s each on 16 vCPUs (AMD EPYC, Intel Xeon).", "r²SCAN+rVV10 single point on a slab in our DFT code, with a search for lower electronic states, 2 runs (100 to 112 atoms): 388 to 438 s each on 16 vCPUs (AMD EPYC, Intel Xeon).", "optB88-vdW single point on a slab in our DFT code, with a search for lower electronic states, 2 runs (100 to 112 atoms): 138 to 441 s each on 16 vCPUs (Intel Xeon).", "RPBE single point on a slab in our DFT code, with a search for lower electronic states, 2 runs (100 to 112 atoms): 48 to 137 s each on 16 vCPUs (AMD EPYC).", "searches for saddles and their ends with a learned potential, and not DFT (112 atoms): 21 s on one shared H100.", "rev-vdW-DF2 force constants of an adsorbate by finite differences in our DFT code, 2 runs (112 atoms): 1,651 to 2,105 s each on 16 vCPUs (AMD EPYC, Intel Xeon)."]}